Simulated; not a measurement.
{"formula": "Cr2Pd9Sb", "space_group": "P4/mmm", "property": "Mössbauer parameters", "of": {"nucleus": "121Sb"}, "method": {"name": "r²SCAN", "program": "dft", "known_error": "In our tests its isomer shifts missed 16 measured ones by 0.5 mm/s on average, and its quadrupole couplings missed 83 measured ones of various elements, three of them Sb's, by 10% in the median."}, "notes": ["The parameters are for atoms at rest. Velocities are for the γ ray of 37.13 keV. The coupling is eQVzz, for the ground level's tabulated quadrupole moment Q of −543 mb (Stone, IAEA, INDC(NDS)-0833, 2021).", "The hyperfine field rests on the calculated magnetic order, leaves out its orbital and dipolar parts, and isn't given as a value. At Sb in Pd₂MnSb it was 15% too large (Phys. Rev. C 13, OSTI 7362589).", "The isomer shift is against InSb, from the density at the nucleus by a straight line that is fitted to the measured shifts of 16 sites. In our tests that line put InSb itself at +0.47 mm/s, and not at zero. How well it ranks similar crystals hasn't been tested.", "Spin–orbit coupling is left out, which can move the gradients at and beside Sb. In our tests it moved some heavy elements' by next to nothing, and Bi's in Bi₂Se₃ by over half.", "The gradients are those of the magnetic state, whose order, uneven filling of the orbitals or slight distortion can give a site a gradient or an asymmetry that the structure's symmetry forbids.", "The remaining notes are on the crystal's structure and ground state.", "r²SCAN puts the magnetic metals Cr, Fe and Co too low in energy beside many of their compounds, so one that has been made can seem unstable, most of all where that element is among its competing phases.", "r²SCAN can give a metal moments that are too large, or that the real one lacks, and can choose the wrong order."], "caution": "Some of these results are doubtful; see the notes after them.", "values": {"sites": {"Sb": {"isomer_shift_mm_per_s": 0.68, "quadrupole_coupling_mm_per_s": 0.04, "contact_hyperfine_field_T": null}}}, "structure": {"cell": {"a": 3.957, "c": 11.693}, "sites": [["Cr", "2g", 0, 0, 0.3394], ["Pd", "1c", 0.5, 0.5, 0], ["Pd", "2e", 0, 0.5, 0.5], ["Pd", "2h", 0.5, 0.5, 0.3357], ["Pd", "4i", 0, 0.5, 0.1719], ["Sb", "1a", 0, 0, 0]], "relaxed_in": "r²SCAN", "starting_structure": "a calculated one from the Alexandria database"}, "ground_state": {"method": "r²SCAN", "program": "dft", "energy_above_hull_meV_per_atom": 19, "magnetic_order": "antiferromagnetic"}, "notes_on_the_results": {"notes": ["At Sb, a coarser mesh of k-points changes the quadrupole coupling by 0.04 mm/s.", "So its gradient, in 10²¹ V/m², isn't given as a value: Vzz = −0.081 along c and η = 0.", "At Sb the calculation gives a contact hyperfine field of size 43.5 T.", "By Löwdin's projections, Sb's valence shell holds 1.61 s and 3.12 p electrons, of which the p orbital along the axis of Vzz holds 1.05 electrons, and the two across it 1.03 each on average. These counts move charge from anions to cations, so they compare only between sites with like neighbours, and to about 0.03 electron. In our tests an imbalance of under 0.2 electron followed the gradient poorly. In a few test crystals an s electron was worth about −19 mm/s of shift, and a p electron +1."]}, "run_times": {"this_property": ["r²SCAN single point with electric field gradients, 2 runs (24 atoms, spin-polarised): 57 s (243 k-points) and 2.1 min (512 k-points) on 16 vCPUs (AMD EPYC).", "r²SCAN single point (24 atoms, 243 k-points, spin-polarised): 90 s on 16 vCPUs (AMD EPYC).", "Together these used 73 vCPU-minutes."]}}